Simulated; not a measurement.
{"material": "YTl3", "space_group": "Pm-3m (221)", "method": "Plane-wave PAW DFT in our DFT code, on a perfect, fully ordered crystal, which may really be disordered, or stable only at another pressure or temperature. The main method, r²SCAN, relaxed it at 0 K within its space group, and searched its primitive cell for a lower electronic or magnetic state. Its Fermi surface is in r²SCAN, PBEsol, LAK (the meta-GGA of Lebeda, Aschebrock and Kümmel), HSE06 and r²SCAN with spin–orbit coupling, all from that structure and any moments, with no further search. Spin–orbit coupling is left out unless it's named. The interpolated bands were cut into sheets at a row of energies, for a thermal mean at 295 K, and Chambers's formula was summed over the electrons' semiclassical orbits on them, without magnetic breakdown. Except in any section on phonons, the scattering isn't calculated. Every state is assumed to have either the same mean free path λ or the same relaxation time, whose size then cancels from the weak-field Hall coefficient. In r²SCAN, PBEsol, LAK, HSE06 and r²SCAN with spin–orbit coupling the sheets are the program's coarser ones, since the run with the usual ones failed. The Hall tensors for assumed scattering in r²SCAN, PBEsol, LAK, HSE06 and r²SCAN with spin–orbit coupling, at 295 K, and any bands' parts of them, come instead from further runs, in which our own code summed the weak-field limit of Chambers's formula over the sheets' triangles, with no orbits. Those sheets were cut at the usual accuracy, though in LAK, HSE06 and r²SCAN with spin–orbit coupling without the program's optional refinement.", "definitions": "The Hall tensor R is that of E = (R B) × J, and is negative for electrons. Its mean is a third of its trace. The Hall density is 1/|eR|, from that mean, and counts the carriers only for a single round pocket. ρλ is the resistivity times an equal path, and its mean is that of the mean conductivity. The Hall mobility is the size of the mean R over the mean resistivity, so in an anisotropic metal it mixes directions. It's left out where the anisotropy is extreme, or puts it above the mobility for every choice of axes. The ballistic conductance is per area of the named plane. x lies along a, y in the plane of a and b, and z at right angles to both.", "tests": "Our tests, as shares of a Hall tensor's largest component (or of 0.5e-10 m³/C, if that is more), for assumed scattering: in the main method, finer meshes and sheets moved about 4,000 metals' tensors at 0 K by a median 0.3%, about one in 100 by over 10%, and the worst by 56%. Our own sum over the triangles stands in for the orbits where the usual sheets failed, where ρλ differs over tenfold between directions, or where the tensors at 0 and 295 K lie very far apart. In PBEsol, VASP with BoltzTraP2 repeated 131 cells of up to 8 atoms within a median 2.5% for equal paths and 5% for equal times, though a tenth were over about 20% off, and the worst 73%. The finer settings moved the mean transverse magnetoresistance at 100 T nm by a median 0.3% of itself and up to 20%, where it's over 0.001%. HSE06's k-mesh is twice as coarse as the others', and neither it nor the phonons' meshes were tested.", "lab_check": "Our Hall coefficients missed their lab check, which was fixed beforehand for equal paths. In 15 nonmagnetic compounds at room temperature, two of them silicides and none an aluminide, the main method's differed from the measured ones by a median 59%, with one sign wrong, and 5 of 14 elements' signs were wrong too. For equal times the compounds' differed by 57%, with no sign wrong. With the phonons' own scattering they differed by 39%, with no sign wrong, in the 14 that gave a value. Most of the measurements are of films or were read off figures, and three doubtful ones were left out. Other studies of three of our worst misses, which we looked for only afterwards, differ from those used by up to tenfold and lie nearer to ours, so these figures may overstate our errors up to twofold.", "series": ["The Tl–Y system: Hall coefficients", "Crystals in Pm-3m with 3 Tl and 1 X in the primitive cell: Hall coefficients", "Crystals in Pm-3m with 1 Y and 3 X in the primitive cell: Hall coefficients"], "doubts": ["Some of these results are doubtful; see the notes after them."], "with_the_phonons'_scattering": {"method": "The linearised Boltzmann equation was solved at 295 K, at each functional's own 0 K lattice and without spin–orbit coupling, with harmonic phonons and their couplings from density-functional perturbation theory. It leaves out thermal expansion, anharmonicity, defects and all other scattering. The mean free path is ρλ over the resistivity, averaged over three axes.", "by_method": {"r²SCAN": {"Hall_coefficient_1e-10_m3_C": -2.57, "resistivity_uohm_cm": 17.2, "mean_free_path_nm": 6.77, "Hall_mobility_cm2_V_s": 15.0, "cell_lengths_A": [4.733, 4.733, 4.733]}, "PBEsol": {"Hall_coefficient_1e-10_m3_C": -2.51, "resistivity_uohm_cm": 15.7, "mean_free_path_nm": 7.35, "Hall_mobility_cm2_V_s": 16.0, "cell_lengths_A": [4.677, 4.677, 4.677]}, "RPBE": {"Hall_coefficient_1e-10_m3_C": -2.66, "resistivity_uohm_cm": 21.4, "mean_free_path_nm": 5.62, "Hall_mobility_cm2_V_s": 12.0, "cell_lengths_A": [4.852, 4.852, 4.852]}}, "the_resistivity's_lab_check": "This method missed its lab check. At room temperature the main method differed from the measured phonon-limited resistivities of 10 compounds by a factor of 1.6 on average (7 too low). Studies of one compound can differ by 70%. It differed from 16 less certain values, most of which include defects' resistance, by a factor of 1.9 on average (15 too low)."}, "Hall_coefficient_at_295_K_for_assumed_scattering_1e-10_m3_C": {"r²SCAN": {"equal_mean_free_paths": 0.486, "equal_relaxation_times": -2.75}, "PBEsol": {"equal_mean_free_paths": 0.476, "equal_relaxation_times": -2.88}, "LAK": {"equal_mean_free_paths": 0.629, "equal_relaxation_times": -2.72}, "HSE06": {"equal_mean_free_paths": 0.458, "equal_relaxation_times": -2.65}, "r²SCAN with spin–orbit coupling": {"equal_mean_free_paths": 1.07, "equal_relaxation_times": -3.75}}, "its_mean_for_equal_paths": {"sign": "All 5 methods with a value have it positive, though they share that assumption.", "range_across_methods_1e-10_m3_C": 0.612, "as_percent_of_their_mean_size": 98.0, "equal_times_give_the_opposite_sign_in": ["r²SCAN", "PBEsol", "LAK", "HSE06", "r²SCAN with spin–orbit coupling"]}, "by_band_in_r²SCAN_for_equal_paths": {"about": "The bands near the Fermi level, upwards in energy, but for those with next to no part. Two that a screw axis sticks together on a face of the zone count as one.", "bands": [{"percent_of_the_conductivity": 1.7, "part_of_the_mean_Hall_coefficient_1e-10_m3_C": 0.634}, {"percent_of_the_conductivity": 74.0, "part_of_the_mean_Hall_coefficient_1e-10_m3_C": 2.37}, {"percent_of_the_conductivity": 24.3, "part_of_the_mean_Hall_coefficient_1e-10_m3_C": -2.51}]}, "magnetoresistance": {"about": "The rise of the resistivity in a field, in % and to no finer than 0.001, for equal paths. It depends only on the field times the path. A mean is over fields and currents along x, y and z. These values have no lab check.", "transverse_mean": {"r²SCAN": {"100 T nm": 3.5, "1000 T nm": 55.0}, "PBEsol": {"100 T nm": 3.4, "1000 T nm": 56.0}, "LAK": {"100 T nm": 3.5, "1000 T nm": 56.0}, "HSE06": {"100 T nm": 3.4, "1000 T nm": 53.0}, "r²SCAN with spin–orbit coupling": {"100 T nm": 2.3, "1000 T nm": 45.0}}, "longitudinal_mean": {"r²SCAN": {"100 T nm": 1.9, "1000 T nm": 29.0}, "PBEsol": {"100 T nm": 1.8, "1000 T nm": 29.0}, "LAK": {"100 T nm": 1.9, "1000 T nm": 30.0}, "HSE06": {"100 T nm": 1.8, "1000 T nm": 29.0}, "r²SCAN with spin–orbit coupling": {"100 T nm": 1.4, "1000 T nm": 27.0}}}, "Fermi_surface": {"r²SCAN": {"rho_lambda_1e-16_ohm_m2": 11.7, "mean_speed_1e5_m_s": 10.1, "ballistic_conductance_1e15_S_m2": {"(001)": 0.638, "(110)": 0.644, "(111)": 0.631}}, "PBEsol": {"rho_lambda_1e-16_ohm_m2": 11.7, "mean_speed_1e5_m_s": 9.39, "ballistic_conductance_1e15_S_m2": {"(001)": 0.635, "(110)": 0.641, "(111)": 0.63}}, "LAK": {"rho_lambda_1e-16_ohm_m2": 11.8, "mean_speed_1e5_m_s": 10.1, "ballistic_conductance_1e15_S_m2": {"(001)": 0.629, "(110)": 0.635, "(111)": 0.624}}, "HSE06": {"rho_lambda_1e-16_ohm_m2": 11.5, "mean_speed_1e5_m_s": 11.0, "ballistic_conductance_1e15_S_m2": {"(001)": 0.643, "(110)": 0.65, "(111)": 0.639}}, "r²SCAN with spin–orbit coupling": {"rho_lambda_1e-16_ohm_m2": 13.1, "mean_speed_1e5_m_s": 8.07, "ballistic_conductance_1e15_S_m2": {"(001)": 0.572, "(110)": 0.571, "(111)": 0.559}}}, "at_0_K": {"Hall_coefficient_1e-10_m3_C": {"r²SCAN": {"equal_mean_free_paths": 0.473, "equal_relaxation_times": -2.73}}, "largest_change_of_a_component_with_finer_meshes_and_sheets_in_r²SCAN": {"equal_mean_free_paths": {"1e-10_m3_C": 0.004, "percent_of_the_largest_component": 0.9}, "equal_relaxation_times": {"1e-10_m3_C": 0.006, "percent_of_the_largest_component": 0.2}}}, "copper_calculated_likewise": {"Hall_coefficient_at_295_K_1e-10_m3_C": {"with_the_phonons'_scattering": {"r²SCAN": -0.399, "PBEsol": -0.389, "RPBE": -0.477}, "equal_mean_free_paths": {"r²SCAN": -0.357, "PBEsol": -0.358, "LAK": -0.35, "HSE06": -0.375}, "equal_relaxation_times": {"r²SCAN": -0.452, "PBEsol": -0.453, "LAK": -0.444, "HSE06": -0.472}}, "transverse_magnetoresistance_at_100_T_nm_percent": {"r²SCAN": 0.027, "PBEsol": 0.027, "LAK": 0.027, "HSE06": 0.028}}, "structure_in_r²SCAN": {"conventional_cell": {"lengths_A": [4.7327, 4.7327, 4.7327], "angles_deg": [90.0, 90.0, 90.0]}, "primitive_vectors_A": [[4.7327, 0.0, 0.0], [0.0, 4.7327, 0.0], [0.0, 0.0, 4.7327]], "fractional_sites": [["Y", 0.0, 0.0, 0.0], ["Tl", 0.0, 0.5, 0.5], ["Tl", 0.5, 0.0, 0.5], ["Tl", 0.5, 0.5, 0.0]]}, "notes_on_the_results": {"doubts": ["The mean Hall coefficient's sign depends on the scattering: r²SCAN's for equal paths is the opposite of that for equal times and the phonons' own scattering in r²SCAN, PBEsol and RPBE, and so may be wrong.", "In r²SCAN its bands' parts of the mean Hall coefficient for equal paths nearly cancel, so unequal scattering could change even its sign."]}, "run_times": ["r²SCAN relaxation of the crystal, with a search for lower electronic states, in our DFT code (4 atoms): 39 s on 32 vCPUs (AMD EPYC 9755).", "r²SCAN Fermi sheets at 295 K, with their orbits in a magnetic field, in our DFT code, in which at least one calculation stopped for want of memory: 47 s on 16 vCPUs (Intel Xeon).", "r²SCAN Fermi sheets at 295 K, with their orbits in a magnetic field, in our DFT code (4 atoms): 60 s on 16 vCPUs (AMD EPYC).", "r²SCAN Fermi sheets at 0 K, with their orbits in a magnetic field, in our DFT code, 2 runs (4 atoms): 30 to 44 s each on 16 vCPUs (AMD EPYC, Intel Xeon).", "PBEsol Fermi sheets at 295 K, with their orbits in a magnetic field, in our DFT code, in which at least one calculation stopped for want of memory: 27 s on 16 vCPUs (AMD EPYC 9755).", "PBEsol Fermi sheets at 295 K, with their orbits in a magnetic field, in our DFT code (4 atoms): 73 s on 16 vCPUs (Intel Xeon).", "LAK Fermi sheets at 295 K, with their orbits in a magnetic field, in our DFT code, in which at least one calculation stopped for want of memory: 33 s on 16 vCPUs (Intel Xeon).", "LAK Fermi sheets at 295 K, with their orbits in a magnetic field, in our DFT code (4 atoms): 48 s on 16 vCPUs (AMD EPYC).", "HSE06 Fermi sheets at 295 K, with their orbits in a magnetic field, in our DFT code, in which at least one calculation stopped for want of memory: 34 s on 16 vCPUs (AMD EPYC 9755).", "HSE06 Fermi sheets at 295 K, with their orbits in a magnetic field, in our DFT code (4 atoms): 49 s on 16 vCPUs (Intel Xeon).", "r²SCAN with spin–orbit coupling Fermi sheets at 295 K, with their orbits in a magnetic field, in our DFT code, in which at least one calculation stopped for want of memory: 64 s on 16 vCPUs (AMD EPYC).", "r²SCAN with spin–orbit coupling Fermi sheets at 295 K, with their orbits in a magnetic field, in our DFT code (4 atoms): 40 s on 16 vCPUs (Intel Xeon).", "r²SCAN phonons and their Hall coefficient, in our DFT code (4 atoms): 272 s on 32 vCPUs (AMD EPYC).", "PBEsol relaxation of the crystal, with a search for lower electronic states, in our DFT code (4 atoms): 16 s on 32 vCPUs (AMD EPYC).", "PBEsol phonons and their Hall coefficient, in our DFT code (4 atoms): 289 s on 32 vCPUs (AMD EPYC 9755).", "RPBE relaxation of the crystal, with a search for lower electronic states, in our DFT code (4 atoms): 17 s on 32 vCPUs (AMD EPYC).", "RPBE phonons and their Hall coefficient, in our DFT code (4 atoms): 253 s on 32 vCPUs (AMD EPYC).", "r²SCAN Fermi sheets at 295 K, for the sum over their triangles, in our DFT code, 2 runs (4 atoms): 19 to 480 s each on 16 vCPUs (AMD EPYC).", "PBEsol Fermi sheets at 295 K, for the sum over their triangles, in our DFT code, 2 runs (4 atoms): 128 to 129 s each on 16 vCPUs (AMD EPYC, Intel Xeon).", "LAK Fermi sheets at 295 K, for the sum over their triangles, in our DFT code (4 atoms): 24 s on 16 vCPUs (AMD EPYC).", "HSE06 Fermi sheets at 295 K, for the sum over their triangles, in our DFT code (4 atoms): 30 s on 16 vCPUs (AMD EPYC).", "r²SCAN with spin–orbit coupling Fermi sheets at 295 K, for the sum over their triangles, in our DFT code (4 atoms): 28 s on 16 vCPUs (AMD EPYC)."]}